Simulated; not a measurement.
{"formula": "BaAsN", "space_group": "C2/m", "property": "orbital make-up of the electronic states", "method": {"name": "r²SCAN+rVV10, with Löwdin's projections of the states", "program": "our DFT code", "known_error": "In our tests on 61 crystals, our DFT code and VASP agreed within 0.05 eV on a centre and 1 point on a share nine times in ten, but another choice of orbitals often changes a share by 10 to 60% of itself, and typically moves a centre by 0.1 eV, or by 0.3 for an early metal's d and 0.7 for a metal's p."}, "notes": ["Our DFT code projects the states on free atoms' orbitals, made orthogonal by Löwdin's method, and our own script averages over energy, so counts and shares are approximate.", "A shell's centre is the mean energy of the middle 80% of its filled states, over all its element's atoms, and its marks are the means around their 10% and 90% points. Its count includes its share of the bonds, so a formally empty shell has one too.", "Energies are from the Fermi level, and states are counted down to −12 eV, or −17 for Ba 5p and As 4s. A shell may have gaps between its marks, so its centre is a mean and needn't be a level. Weight in a distant band can pull a mark far out, and the centre too.", "Densities of states are of both spins, and are converged to about 5%, except beside narrow peaks and in dips. Those at the Fermi level are averaged over about 0.1 eV, so beside a steep edge they take in its tail.", "The rest of the states lies in shells that aren't named, such as most elements' outer s, or in no orbital, as between the atoms. Most metals' empty p shells aren't projected on, so their neighbours' counts and shares take in part of that weight.", "The empty d shell of Ba is projected on for the shares, and not for the counts.", "The d shell of Ba is wide enough to take in part of the neighbours' states, so its weight at the Fermi level can be too high.", "These states are calculated without spin–orbit coupling, which would split Ba 5p."], "caution": "Some of these results are doubtful; see the notes after them.", "structure": {"cell": {"a": 9.622, "b": 7.631, "c": 4.899, "beta": 118.39}, "sites": [["Ba", "4i", 0.2354, 0, 0.7226], ["As", "4g", 0, 0.1599, 0], ["N", "4i", 0.4541, 0, 0.3751]], "relaxed_in": "r²SCAN+rVV10", "starting_structure": "a calculated one from the Alexandria database"}, "values": {"filled_shells": {"Ba 5p": {"electrons_per_atom": 6.0, "centre_eV": -13.37, "lower_mark_eV": -13.8, "upper_mark_eV": -12.3}, "As 4s": {"electrons_per_atom": 1.8, "centre_eV": -9.67, "lower_mark_eV": -12.1, "upper_mark_eV": -7.5}, "As 4p": {"electrons_per_atom": 4.3, "centre_eV": -1.58, "lower_mark_eV": -3.3, "upper_mark_eV": -0.3}, "N 2p": {"electrons_per_atom": 3.1, "centre_eV": -8.28, "lower_mark_eV": -10.0, "upper_mark_eV": -5.7}}, "states_at_the_fermi_level_per_eV_per_atom": 0.43, "mean_states_per_eV_per_atom_in_ranges_from_the_fermi_level": {"−1.5 to 0 eV": 0.44, "−0.3 to 0 eV": 0.74, "0 to 0.3 eV": 0.31, "0 to 1.5 eV": 0.4}, "shares_at_the_fermi_level_percent": {"As 4p": 51, "Ba 5d": 24, "N 2p": 20, "As 4s": 1, "the rest": 4}, "states_at_the_fermi_level_per_eV_per_atom_of_its_element": {"Ba 5d": 0.31, "As 4s": 0.007, "As 4p": 0.65, "N 2p": 0.26}}, "ground_state": {"method": "r²SCAN+rVV10", "program": "our DFT code", "energy_above_hull_meV_per_atom": 50, "magnetic_order": "none"}, "notes_on_the_results": {"notes": ["What a shell has below the lowest energy that is counted, as in the 2s bands of N, O and F, is left out, so its count can be short. That limit may run through a band here, so the marks and centres of N 2p may depend on it.", "Within 1.5 eV of the Fermi level the density of states, per eV and atom and averaged over about 0.1 eV, is highest (1.29) at −0.45 eV. It stays above half of that from −0.62 to −0.08 eV. Unaveraged, it is under 0.002, as in a gap or a very light band, from about −1.62 to −0.92 eV."]}, "run_times": {"this_property": ["Our DFT code, r²SCAN+rVV10 single point with density of states, 2 runs (6 atoms, 288 k-points, 2,160-point k-mesh for the density of states): 28 to 29 s each on 16 vCPUs (Intel Xeon).", "Of these, the runs added for the analysis of the shells (methods run: r²SCAN+rVV10) used 7.5 vCPU-minutes.", "Of these, the runs added for the analysis of the Fermi level (methods run: r²SCAN+rVV10) used 7.7 vCPU-minutes.", "A calculation may also rest on runs that weren't added for it."]}}